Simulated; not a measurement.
{"formula": "Sc4Cu2ZnAl", "space_group": "R-3m", "property": "relaxed structure and formation energy", "method": {"name": "r²SCAN", "program": "dft", "known_error": "On alloys and other crystals with few anions or none in our tests, it missed measured formation enthalpies by 0.05 eV per atom and volumes by 1.5% on average. Its competing phases and elements may have used any of our builds. Put on one zero, their energies agreed within 0.13 meV per atom in nine of ten, but about one magnetic run in fifty ended in another state."}, "notes": ["A learned potential took the relaxation's first steps, and DFT finished it. No distortion of lower symmetry was looked for, except any that an order of spins or orbitals brings, so the crystal may be unstable against one.", "The hull is built from a list of measured and predicted phases of these elements, in the same method. Most of those were relaxed by a learned potential and then loosely by DFT, which in a few left the potential's cell as it was.", "In our tests the cohesive energies of 22 transition metals missed by 0.4 eV per atom on average, and a compound carries its elements' errors in proportion.", "The states at the Fermi level are averaged over about 0.1 eV.", "A label such as Sc1 counts that element's sites, in the structure's order.", "The formation energy is relative to hcp Sc (ferromagnetic in r²SCAN, unlike the real metal; the moments lower that metal by about 40 meV per Sc atom), fcc Cu, hcp Zn and fcc Al.", "Our list of phases has no other structure of this formula, so none was compared."], "values": {"formation_energy_eV_per_atom": -0.341, "energy_above_hull_meV_per_atom": 25, "cohesive_energy_eV_per_atom": 3.96, "band_gap_eV": 0.0, "states_at_fermi_level_per_eV_per_atom": 0.7, "unenhanced_sommerfeld_coefficient_mJ_per_K2_per_mol_of_atoms": 1.65, "density_g_per_cm3": 4.59, "volume_Å3_per_atom": 18.05, "magnetic_order": "none", "dimensions_of_bonding": 3, "is_polar": false, "nearest_neighbours_Å": {"Sc–Zn": 2.8, "Sc–Cu": 2.81, "Sc–Al": 2.88}, "neighbours": {"Sc1": "1 Zn at 2.80 Å, 4 Cu at 2.81 Å, 3 Al at 2.88 Å and 6 Sc (3 at 3.30 and 3 at 3.37 Å)", "Sc2": "3 Zn at 2.85 Å, 1 Al at 2.91 Å, 4 Cu (1 at 2.91 and 3 at 2.92 Å) and 6 Sc (3 at 3.25 and 3 at 3.30 Å)", "Cu": "8 Sc (4 at 2.81, 1 at 2.91 and 3 at 2.92 Å) and 3 Al at 3.24 Å", "Zn": "8 Sc (2 at 2.80 and 6 at 2.85 Å) [cube]", "Al": "8 Sc (6 at 2.88 and 2 at 2.91 Å) and 6 Cu at 3.24 Å"}, "shortest_distances_of_other_pairs_Å": {"Cu–Zn": 3.37}, "lowest_mixture_of_other_formulas": [{"formula": "ScCu", "space_group": "Pm-3m", "share_of_atoms": 0.375, "formation_energy_eV_per_atom": -0.27, "structure_is_from": "the Materials Project"}, {"formula": "ScZn", "space_group": "Pm-3m", "share_of_atoms": 0.25, "formation_energy_eV_per_atom": -0.407, "structure_is_from": "the Materials Project"}, {"formula": "Sc2Al", "space_group": "P6_3/mmc", "share_of_atoms": 0.188, "formation_energy_eV_per_atom": -0.376, "structure_is_from": "the Materials Project"}, {"formula": "ScCuAl", "space_group": "P-62m", "share_of_atoms": 0.188, "formation_energy_eV_per_atom": -0.493, "structure_is_by_analogy": true}], "energy_above_that_mixture_meV_per_atom": 25}, "structure": {"cell": {"a": 4.674, "c": 22.89}, "sites": [["Sc", "6c", 0, 0, 0.1224], ["Sc", "6c", 0, 0, 0.3727], ["Cu", "6c", 0, 0, 0.2454], ["Zn", "3a", 0, 0, 0], ["Al", "3b", 0, 0, 0.5]], "relaxed_in": "r²SCAN", "before_relaxation": {"source": "a calculated one from the Alexandria database", "space_group": "R-3m", "cell": {"a": 4.7, "c": 23.023}, "sites": [["Sc", "6c", 0, 0, 0.1229], ["Sc", "6c", 0, 0, 0.3732], ["Cu", "6c", 0, 0, 0.2461], ["Zn", "3a", 0, 0, 0], ["Al", "3b", 0, 0, 0.5]]}}, "notes_on_the_results": {"notes": ["No lower state came from starting with parallel or opposed spins."]}, "run_times": {"relaxation_and_ground_state": ["The learned potential PET-MAD, first guess at the structure, which DFT may not use (8 atoms): 10 s on 4 vCPUs (AMD EPYC).", "r²SCAN single point, 11 runs: from 7 s (8 atoms, 256 k-points, light settings) to 27 s (16 atoms, 128 k-points, spin-polarised, light settings) on 4 vCPUs (AMD EPYC), summing to 3.0 min.", "r²SCAN relaxation (8 atoms, 256 k-points, 4 steps): 13 s on 4 vCPUs (AMD EPYC).", "r²SCAN single point with band energies (8 atoms, 338 k-points, bands at 154 k-points): 15 s on 4 vCPUs (AMD EPYC).", "Together these used 15 vCPU-minutes."]}}